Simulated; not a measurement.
{"formula": "AgO", "space_group": "P4_2/mmc", "property": "band gap", "method": {"name": "HSE06, without phonons or spin–orbit coupling", "program": "dft", "known_error": "In our tests HSE06 closed several narrow gaps, of up to 0.3 eV, and an optical one of 0.75 eV. A zero can also be false where the real crystal has a lower symmetry."}, "notes": ["The calculation keeps the crystal's symmetry, so it could miss a gap that needs orbitals or charges to order, or atoms to pair."], "caution": "The crystal's structure or ground state is in some doubt; see the notes after the results.", "structure": {"cell": {"a": 3.237, "c": 5.543}, "sites": [["Ag", "2c", 0, 0.5, 0], ["O", "2e", 0, 0, 0.25]], "relaxed_in": "r²SCAN", "starting_structure": "a calculated one from the Materials Project"}, "values": {"band_gap_eV": 0.0}, "measured": ["Measured on AgO (P21/c): band gap 1.1 eV (upper end of a quoted experimental range).", "Measured on AgO (monoclinic, P21/c): band gap 0.7 eV."], "ground_state": {"method": "r²SCAN", "program": "dft", "energy_above_hull_meV_per_atom": 0, "band_gap_eV": 0.0, "magnetic_order": "none"}, "notes_on_the_results": {"notes": ["The remaining notes are on the crystal's structure and ground state.", "The crystal's relaxation began in space group C2/c with 4 atoms in the primitive cell, and ended within 0.03 Å of the higher symmetry of space group P4_2/mmc.", "By the formula's charges, there are holes on its Ag or its anions, which r²SCAN may spread too far. So the real crystal may have moments or a gap, as most other salts with such holes do in our calculations."]}, "run_times": {"this_property": ["HSE06 single point with band energies (4 atoms, 405 k-points, bands at 5 k-points): 44 s on 16 vCPUs (AMD EPYC).", "HSE06 single point (4 atoms, 405 k-points): 17 s on 16 vCPUs (AMD EPYC).", "Together these used 16 vCPU-minutes."]}}